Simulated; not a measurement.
{"formula": "MgSn2F6", "space_group": "P2_1/c", "property": "large polarons", "method": {"name": "r²SCAN, by Fröhlich's model and Feynman's solution of it, from the band masses, the Born charges and the vibrations at Γ", "program": "dft", "known_error": "In our tests on six simple semiconductors and halides, the electrons' coupling lay within 20% of the value that follows from measurements in five (listed by Devreese, arXiv:cond-mat/0004497) and was half of it in CuCl (whose measured phonon we took from memory), and holes, edges of d or f bands and compounds of Pb, Bi or Po weren't tested."}, "notes": ["Spin–orbit coupling is left out. Where an edge is made of the levels of Sn, other than s levels, it can change that carrier's mass severalfold, and the other values change with the mass.", "Masses are in electron masses, at the polar phonons' energy from each band edge, and α is the Fröhlich coupling. The model leaves out short-range forces, which can trap a carrier whatever its α.", "Here k is in the reciprocal vectors of the cell that is given.", "The remaining notes are on the crystal's structure and ground state.", "The gap of a halide in r²SCAN is typically 25 to 35% too narrow, by our tests."], "values": {"electron_frohlich_coupling": 5.13, "electron_polaron_binding_meV": 214, "electron_polaron_mass_m_e": null, "hole_frohlich_coupling": 8.73, "hole_polaron_binding_meV": null, "hole_polaron_mass_m_e": null, "mean_longitudinal_polar_phonon_meV": 38}, "structure": {"cell": {"a": 5.533, "b": 7.756, "c": 9.393, "beta": 124.01}, "sites": [["Mg", "2a", 0, 0, 0], ["Sn", "4e", 0.2648, 0.1197, 0.7411], ["F", "4e", 0.1799, 0.1169, 0.2239], ["F", "4e", 0.2978, 0.6848, 0.6088], ["F", "4e", 0.2715, 0.1313, 0.9657]], "relaxed_in": "r²SCAN", "starting_structure": "a calculated one from the Alexandria database"}, "ground_state": {"method": "r²SCAN", "program": "dft", "energy_above_hull_meV_per_atom": 27, "magnetic_order": "none"}, "notes_on_the_results": {"notes": ["ε∞ is 2.44 and ε₀ is 5.57, and 1/ε∞ − 1/ε₀, as a mean over directions, is 0.230. The longitudinal polar modes that screen most lie between 9 and 66 meV. One mean stands for them only roughly.", "Electrons, at the zone-boundary point k = (0.5, 0.5, −0.5): the conductivity mass is 1.2, and α uses ⟨√m⟩² = 1.2, over 2 bands. Summed over the polar modes, α is 5.13, and with a mean phonon of 39 meV the length √(ħ/2mω) is 8.9 Å. The polaron is bound by 214 meV, and its mass is 5.3. The bands' mixing, which is left out, would make the polaron heavier. By direction and band, the masses run from about 0.75 to 2.3 or more, so one mass stands for them only roughly. The band is no ellipsoid, and by a rough estimate its warping could change the polaron's mass by over a fifth. So the polaron's mass counts as no value.", "Holes, at a point near k = (0, 0.41, 0): the conductivity mass is 2.8, and α uses ⟨√m⟩² = 3.3, over 2 bands. Summed over the polar modes, α is 8.73, and with a mean phonon of 38 meV the length √(ħ/2mω) is 5.5 Å. The polaron is bound by 415 meV, and its mass is 230. With the band's anisotropy, the coupling adds to the polaron's mass, to first order, as α = 11.69 would in a round band. The bands' mixing, which is left out, would make the polaron heavier. By direction and band, the masses run from about 0.69 to 10 or more, so one mass stands for them only roughly. The polaron's binding and mass count as no value, since so strongly coupled a carrier may well trap itself and hop, which a large polaron's model doesn't describe. Another valley at a point near k = (0.42, 0, −0.38), 0.07 eV further from the gap, is left out.", "Each band within 0.12 eV of an edge is calculated out to 0.4 Å⁻¹ from it, and interpolated smoothly between the calculated directions. The conductivity mass is from the carriers' mean squared speed in those bands, by Boltzmann's weights. Their kT is set to two fifths of the phonons' energy, so that a parabolic band's current would be carried at that energy.", "For the coupling and the range of masses, a band is taken as a parabola in each direction, which understates α and the polaron's mass where it flattens further out. Where it doesn't reach the phonons' energy, the parabola is fitted where it comes nearest to that, and is rough. In the coupling, a split-off band counts by its Boltzmann factor at 300 K, or is left out if it's over 0.04 eV away and flat in some direction. A polaron's mass is the conductivity mass times the factor that Feynman's whole solution gives for the ellipsoid that best fits its band.", "The remaining notes are on the crystal's structure and ground state.", "An estimate puts this formula's other structure higher. It rests on a stored DFT result in the DFT code's r²SCAN+rVV10, shifted by a fit to the scale of the DFT code's r²SCAN. Only the shift depends on a structure that a learned potential relaxed."]}, "run_times": {"this_property": ["r²SCAN DFPT Γ-point phonons, permittivity and Born charges with their ground state (18 atoms, 36 k-points, further k-points of its own for the field's response): 42 s on 16 vCPUs (AMD EPYC).", "r²SCAN single point with band energies, 2 runs (18 atoms, 36 k-points): 17 s (bands at 105 k-points) and 17 s (bands at 197 k-points) on 16 vCPUs (AMD EPYC).", "r²SCAN single point with band energies, 4 runs (18 atoms, 36 k-points): from 12 s (bands at 1 k-point) to 16 s (bands at 20 k-points) on 4 vCPUs (AMD EPYC), summing to 55 s.", "Together these used 24 vCPU-minutes."]}}